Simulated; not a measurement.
{"material": "amorphous SiO₂/largely crystalline HfO₂ with an oxide layer of 75% Li and 25% Mo", "family": "dipole layers between amorphous silica and largely crystalline hafnia", "design": {"dopant": "Mo", "codopant": "Li", "share": 75}, "added_cations_1e14_per_cm2": {"Li": 5.44, "Mo": 1.81}, "method": "Learned potentials made this structure. NEP89 quenched the two films, and PET-MAD relaxed them, and then, with every mass set to 25 u, melted the middle of the stack at 5000 K, held it at 3200 K for 4.5 ps, cooled it to 1400 K in 9 ps and then to 100 K, and relaxed it. r²SCAN at 500 eV (PAW, Γ point, dipole correction) then relaxed it for up to 12 steps, towards 0.12 eV/Å. Atoms tagged 0 stayed where the potentials put them, and those tagged 2 moved as one body. The undoped stacks' and crystalline oxides' values were calculated beforehand in the DFT code, with the same PAW files. A threshold shift is the vacuum step of a blank, which is the same stack with a layer of HfO₂, less this stack's.", "check_against_measurements": "This method missed its check: for six elements, differences between mean shifts were 0.32 V off, where 0.25 was allowed and predicting no change gives 0.44. That supports a large change's direction, and not its size. The other quantities are unchecked. No measured shift was compared for Li. No measured shift was compared for Mo.", "limits": "There is no silicon channel, gate metal or fixed charge, and the layer was put at the interface by hand. The potentials have no explicit long-range electrostatics. PET-MAD's energies favour large dipoles more than r²SCAN's do, so it probably exaggerates differences between layers. The slab's free faces can set its gap. The melt's height is fixed by an assumed volume for each oxide, which the added thickness mostly repeats.", "note": "This is one small glass. Its step scatters from glass to glass by 0.6 to 1.2 V, depending on the layer, so only the mean of many is a prediction. A state's shares are as the DFT code divides it among the atoms, and another division would give other shares.", "zero_of_the_shifts": "The blank only adds HfO₂ to HfO₂, which should shift nothing, yet its vacuum step lies 0.26 ± 0.05 V from that of the stack with no layer, for an unknown cause. So the zero of these shifts is unsure by about that much, and those from the blank were mostly more negative than the measured ones.", "threshold_shift_of_all_cells_V": {"mean": -0.818, "standard_error": 0.082, "cells": 128, "mean_from_the_stack_with_no_layer": -0.553}, "r2SCAN": {"vacuum_step_hafnia_less_silica_eV": -0.307, "slab_gap_eV": 2.636, "highest_filled_state_shares": {"O": 0.92, "Si": 0.0, "Hf": 0.06, "Li": 0.02, "Mo": 0.0}, "lowest_empty_state_shares": {"O": 0.39, "Si": 0.01, "Hf": 0.04, "Li": 0.0, "Mo": 0.57}, "threshold_shift_V": -1.218, "largest_force_left_eV_per_angstrom": 0.595, "dopants": {"Li": {"effective_coordination_number": 3.1, "oxygen_bond_angstrom": 1.952, "share_of_its_oxygens_on_Si": 0.5, "share_of_its_oxygens_on_Hf": 0.67}, "Mo": {"effective_coordination_number": 3.67, "oxygen_bond_angstrom": 1.777, "share_of_its_oxygens_on_Si": 0.25, "share_of_its_oxygens_on_Hf": 0.38}}, "Si_O_Si_bridges": 42, "oxygens_on_one_Si": 12, "O_O_bonds": 0}, "structure_from_the_learned_potentials": {"cell_angstrom": [10.5, 10.5, 28.0], "elements": "O Si Si O O O Si O O O O Si O Si Si O Si Si O O O Si Si O O O O O O O O O Si O O O Si Si O O O Si O O O O Si O Si O Si O O O O Si O O Si Si O O Si Si O O Si O Si O O O Hf O O Hf O O Hf O O O Hf Hf Hf O O Hf O O Hf O O Hf O O O Hf O O O O O O Hf Hf O O O O O O O O O O O Hf Hf O O O O O O Hf Hf O O Hf O O Hf Hf Hf O O O O Hf O Hf Hf Hf Li O O O O O Li Li Li Mo O O Li O Li Mo O", "tags": "11011110011110101111101110110111100101000000001100000110011111001001000012212211222112212211122211111112211121121222122111212212221122222111122111111111111111111", "positions_angstrom": [[1.428, 2.538, 9.539], [1.684, 8.043, 9.265], [0.545, 3.571, 8.719], [0.182, 2.799, 11.941], [0.04, 4.712, 9.867], [4.134, 5.701, 12.194], [6.463, 2.953, 10.938], [4.433, 6.752, 5.132], [5.133, 9.379, 5.628], [8.614, 9.026, 13.948], [4.87, 5.534, 9.37], [9.985, 6.18, 10.419], [9.222, 0.961, 13.129], [8.955, 9.348, 6.769], [6.875, 9.276, 11.303], [5.259, 4.156, 5.188], [1.747, 6.387, 14.396], [8.002, 0.085, 13.819], [0.475, 9.389, 11.936], [5.494, 1.927, 10.092], [5.492, 3.492, 12.076], [8.358, 6.497, 8.023], [1.965, 9.883, 11.593], [7.911, 2.534, 11.559], [3.785, 3.726, 14.021], [4.256, 7.725, 7.57], [8.627, 6.456, 9.599], [9.812, 6.354, 12.029], [6.817, 6.023, 7.946], [5.747, 9.834, 10.241], [7.426, 0.852, 15.115], [6.93, 10.345, 12.571], [5.968, 0.608, 9.27], [9.848, 2.943, 7.745], [9.446, 10.3, 7.983], [1.68, 7.197, 13.002], [4.066, 5.213, 5.566], [1.641, 2.479, 11.155], [5.896, 3.523, 7.599], [5.955, 1.586, 5.673], [10.474, 4.151, 5.456], [6.244, 3.152, 6.053], [1.408, 8.662, 7.806], [2.59, 8.597, 5.565], [10.284, 9.016, 5.844], [8.441, 7.936, 7.343], [4.051, 4.151, 12.505], [9.746, 1.025, 10.399], [6.064, 0.06, 6.287], [7.864, 3.404, 5.866], [1.165, 8.214, 6.273], [2.559, 4.74, 5.119], [1.379, 4.453, 7.622], [7.523, 0.998, 9.039], [2.072, 0.972, 11.458], [1.242, 4.994, 6.07], [0.971, 6.608, 6.102], [2.619, 6.703, 9.282], [9.343, 1.804, 11.779], [8.803, 0.113, 9.448], [8.28, 9.389, 10.389], [6.926, 4.15, 9.924], [9.262, 3.897, 6.531], [3.867, 6.323, 8.359], [2.428, 9.094, 10.248], [5.434, 0.229, 7.787], [4.122, 8.143, 5.972], [0.368, 7.45, 9.927], [6.134, 4.733, 8.66], [9.126, 5.378, 7.172], [7.634, 10.082, 6.13], [3.843, 5.244, 7.166], [2.082, 10.138, 18.796], [5.546, 7.516, 21.064], [5.544, 10.239, 20.871], [8.991, 9.749, 18.667], [9.045, 7.515, 21.063], [7.297, 5.029, 22.826], [0.11, 7.191, 17.269], [5.389, 0.697, 17.188], [9.048, 10.239, 20.872], [0.294, 2.588, 22.876], [9.045, 3.736, 22.453], [7.265, 1.626, 17.076], [5.513, 9.944, 18.814], [3.794, 5.03, 22.826], [9.043, 2.265, 21.063], [2.139, 3.263, 15.093], [3.794, 7.838, 22.878], [7.295, 2.588, 22.881], [9.169, 4.725, 18.717], [8.647, 3.034, 17.709], [9.249, 5.755, 17.1], [9.046, 8.985, 22.454], [0.296, 7.838, 22.877], [0.296, 10.28, 22.828], [0.496, 7.203, 15.136], [0.054, 1.991, 17.488], [5.378, 6.22, 17.05], [7.264, 0.862, 19.064], [3.267, 6.452, 14.975], [3.809, 3.629, 19.123], [0.401, 2.501, 15.631], [0.294, 5.03, 22.826], [2.046, 3.735, 22.452], [5.435, 4.916, 18.731], [5.838, 3.243, 17.539], [1.974, 6.322, 17.313], [7.295, 10.278, 22.828], [7.297, 5.688, 19.136], [7.093, 8.789, 18.833], [9.047, 4.989, 20.868], [3.752, 8.992, 18.58], [2.046, 10.238, 20.871], [5.546, 4.99, 20.87], [5.546, 2.265, 21.065], [3.125, 9.148, 15.83], [5.546, 3.736, 22.453], [7.295, 6.401, 21.352], [1.244, 4.862, 14.214], [2.748, 3.511, 11.647], [9.084, 0.578, 17.185], [2.046, 2.264, 21.063], [6.191, 5.643, 14.331], [3.795, 2.589, 22.879], [3.795, 1.149, 21.354], [3.973, 2.194, 17.733], [7.296, 7.837, 22.88], [2.044, 4.989, 20.87], [2.045, 8.985, 22.454], [0.513, 3.633, 18.606], [3.842, 6.137, 19.245], [0.294, 6.4, 21.352], [5.546, 8.986, 22.454], [0.294, 1.15, 21.353], [2.045, 7.516, 21.061], [3.795, 10.279, 22.829], [3.866, 0.942, 19.314], [2.095, 1.133, 17.43], [10.309, 8.132, 13.27], [0.6, 8.857, 18.467], [7.294, 1.15, 21.354], [3.795, 6.401, 21.352], [2.13, 4.914, 18.687], [2.925, 6.856, 11.676], [0.238, 0.807, 19.256], [6.607, 7.819, 11.832], [0.248, 6.128, 19.222], [8.985, 8.355, 17.26], [2.885, 1.317, 14.789], [0.005, 4.627, 12.809], [6.994, 7.892, 13.639], [3.491, 7.351, 17.832], [5.102, 6.549, 15.275], [0.783, 9.794, 14.516], [2.814, 3.722, 16.859], [5.712, 6.281, 11.425], [5.65, 8.155, 15.008], [7.551, 7.237, 17.768], [2.496, 10.097, 14.566], [3.016, 9.567, 12.836]]}, "structure_after_r2SCAN": {"cell_angstrom": [10.5, 10.5, 28.0], "elements": "O Si Si O O O Si O O O O Si O Si Si O Si Si O O O Si Si O O O O O O O O O Si O O O Si Si O O O Si O O O O Si O Si O Si O O O O Si O O Si Si O O Si Si O O Si O Si O O O Hf O O Hf O O Hf O O O Hf Hf Hf O O Hf O O Hf O O Hf O O O Hf O O O O O O Hf Hf O O O O O O O O O O O Hf Hf O O O O O O Hf Hf O O Hf O O Hf Hf Hf O O O O Hf O Hf Hf Hf Li O O O O O Li Li Li Mo O O Li O Li Mo O", "tags": "11011110011110101111101110110111100101000000001100000110011111001001000012212211222112212211122211111112211121121222122111212212221122222111122111111111111111111", "positions_angstrom": [[1.407, 2.508, 9.547], [1.674, 8.024, 9.279], [0.545, 3.571, 8.719], [0.094, 2.664, 11.902], [0.057, 4.666, 9.865], [4.364, 5.451, 12.608], [6.443, 2.778, 10.869], [4.433, 6.752, 5.132], [5.133, 9.379, 5.628], [8.61, 8.65, 13.705], [4.867, 5.525, 9.382], [9.996, 6.124, 10.408], [9.163, 0.739, 13.089], [8.955, 9.348, 6.769], [6.85, 8.954, 11.104], [5.259, 4.156, 5.188], [1.785, 5.846, 14.344], [8.0, -0.326, 13.575], [0.476, 9.175, 12.034], [5.448, 1.769, 10.046], [5.431, 3.233, 11.996], [8.358, 6.497, 8.023], [1.905, 9.793, 11.68], [7.882, 2.345, 11.474], [3.884, 3.382, 14.088], [4.256, 7.725, 7.57], [8.624, 6.363, 9.593], [9.822, 6.185, 12.01], [6.817, 6.023, 7.946], [5.702, 9.591, 10.108], [7.268, 0.235, 14.872], [6.966, 10.057, 12.309], [5.953, 0.448, 9.279], [9.848, 2.943, 7.745], [9.446, 10.3, 7.983], [1.779, 6.815, 13.031], [4.066, 5.213, 5.566], [1.581, 2.392, 11.164], [5.896, 3.523, 7.599], [5.955, 1.586, 5.673], [10.474, 4.151, 5.456], [6.244, 3.152, 6.053], [1.408, 8.662, 7.806], [2.59, 8.597, 5.565], [10.284, 9.016, 5.844], [8.441, 7.936, 7.343], [4.058, 3.854, 12.565], [9.744, 0.77, 10.443], [6.064, 0.06, 6.287], [7.864, 3.404, 5.866], [1.165, 8.214, 6.273], [2.559, 4.74, 5.119], [1.379, 4.453, 7.622], [7.511, 0.85, 9.126], [1.987, 0.895, 11.526], [1.242, 4.994, 6.07], [0.971, 6.608, 6.102], [2.613, 6.692, 9.254], [9.302, 1.616, 11.762], [8.789, -0.066, 9.452], [8.248, 9.095, 10.195], [6.851, 4.078, 9.947], [9.262, 3.897, 6.531], [3.867, 6.323, 8.359], [2.37, 9.095, 10.275], [5.434, 0.229, 7.787], [4.122, 8.143, 5.972], [0.337, 7.406, 9.88], [6.134, 4.733, 8.66], [9.126, 5.378, 7.172], [7.634, 10.082, 6.13], [3.843, 5.244, 7.166], [1.941, 8.789, 18.436], [5.401, 6.152, 20.708], [5.4, 8.875, 20.515], [8.795, 8.486, 18.298], [8.9, 6.151, 20.707], [7.152, 3.666, 22.47], [-0.083, 5.947, 17.007], [5.308, -0.572, 16.913], [8.903, 8.875, 20.516], [0.15, 1.225, 22.52], [8.901, 2.373, 22.097], [7.124, 0.455, 16.852], [5.32, 8.589, 18.442], [3.65, 3.666, 22.47], [8.899, 0.901, 20.707], [2.113, 2.775, 15.032], [3.65, 6.474, 22.522], [7.15, 1.224, 22.525], [9.029, 3.455, 18.376], [8.581, 1.776, 17.376], [9.071, 4.509, 16.768], [8.902, 7.622, 22.098], [0.151, 6.474, 22.521], [0.152, 8.916, 22.472], [0.456, 6.559, 15.059], [-0.056, 0.734, 17.093], [5.27, 4.895, 16.615], [7.165, -0.474, 18.777], [3.225, 5.856, 15.068], [3.73, 2.262, 18.908], [0.614, 1.558, 15.368], [0.15, 3.666, 22.47], [1.901, 2.372, 22.096], [5.255, 3.65, 18.372], [5.719, 1.978, 17.254], [1.66, 4.837, 16.812], [7.15, 8.915, 22.472], [7.141, 4.371, 18.792], [6.908, 7.474, 18.441], [8.902, 3.626, 20.512], [3.56, 7.63, 18.083], [1.902, 8.874, 20.515], [5.401, 3.626, 20.514], [5.401, 0.901, 20.709], [3.463, 8.503, 15.423], [5.401, 2.372, 22.097], [7.15, 5.037, 20.996], [1.259, 4.336, 14.002], [2.727, 3.408, 11.678], [8.948, -0.664, 16.81], [1.901, 0.9, 20.707], [6.443, 4.576, 14.111], [3.651, 1.225, 22.523], [3.65, -0.214, 20.998], [3.89, 0.936, 17.382], [7.151, 6.474, 22.524], [1.9, 3.626, 20.514], [1.901, 7.622, 22.098], [0.394, 2.31, 18.266], [3.653, 4.854, 18.838], [0.15, 5.036, 20.996], [5.402, 7.622, 22.098], [0.149, -0.214, 20.997], [1.9, 6.152, 20.705], [3.651, 8.916, 22.473], [3.648, -0.416, 18.922], [1.983, -0.303, 16.876], [10.433, 7.816, 13.356], [0.394, 7.545, 18.238], [7.15, -0.214, 20.998], [3.65, 5.037, 20.996], [1.984, 3.611, 18.409], [3.451, 7.046, 12.26], [0.176, -0.436, 18.837], [6.513, 7.514, 11.65], [0.112, 4.815, 18.89], [8.801, 7.121, 16.881], [3.304, 0.889, 15.03], [-0.161, 4.429, 12.788], [7.046, 7.466, 13.487], [3.332, 5.935, 17.146], [5.158, 5.422, 14.848], [0.823, 9.222, 14.658], [2.881, 2.66, 16.784], [5.842, 5.84, 11.366], [5.766, 7.031, 14.797], [7.373, 5.926, 17.326], [2.536, 9.734, 14.8], [2.918, 9.489, 12.927]]}, "run_times": ["melt and quench of 2 cells with the learned potential PET-MAD, 64 runs (161 atoms): 2,026 to 5,312 s each on 4 vCPUs (AMD EPYC, Intel Xeon).", "r²SCAN relaxation, 128 runs (161 atoms): 101 to 1,311 s each on 16 vCPUs (AMD EPYC, Intel Xeon).", "HSE06 single point, 4 runs (161 atoms): 416 to 1,036 s each on 16 vCPUs (AMD EPYC, Intel Xeon)."]}